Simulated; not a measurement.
{"film": "amorphous Ga–Zn oxide (Ga:Zn = 5:1)", "defect": "one H in an oxygen vacancy", "method": "Plane-wave PAW DFT in VASP 6.6.1, with the potentials In_d, Ga_d_GW, Zn, O and H, at 450 eV, in a periodic amorphous cell of about 72 metal atoms, made self-consistent at the one k-point (¼, ¼, ¼). Each run begins with a rough one in PBEsol, which in a charged cell gives a BRMIX warning, as it starts from neutral atoms. Every run is a single point at a structure that r²SCAN relaxed in our DFT code, in a cell that a learned potential had quenched. A defect's structure is a minimum from a search about one site. It needn't be the lowest there, nor its charge the stable one. The cell has one defect for about 100 O, and a uniform background cancels any charge. Its O are matched to the perfect film's by the least movement, which also names any vacant site, and a distance from the defect is from the nearest of that site and its H. r²SCAN and LAK are meta-GGAs, and HSE06 is a screened hybrid. A shift is a core electron's binding energy, as XPS sees it, less its element's mean in the perfect cell. An initial-state shift has no hole, and is that of the depth of r²SCAN's 1s level, for the metals too. A shift with the hole comes from the cost in total energy of taking an electron from one atom's O 1s, In 3d, Ga 2p or Zn 2p shell and out of the cell, while the valence electrons relax, without spin, and the atoms and the other core electrons are held. That cost less the 1s level's depth is set against its mean over eight O, or two atoms of that metal, drawn at random from the perfect cell, and the difference is added to the initial-state shift. A defect's cell is aligned with the perfect one on the levels of the half of the atoms that lie furthest from the defect. The atoms described are any hydroxyl's O, the nearest metal to any H on metal and, where electrons are trapped, the nearby metal or pair of metals whose spheres gain most s electrons in r²SCAN. Beside an H, those must also match the metals that hold the electrons in our DFT code. If that leaves no O or no metal, the most changed one is added, which is that within 4 Å whose 1s level the defect moves most, up or down. In, Ga and Zn count as bonded to O within 2.65, 2.35 and 2.5 Å, and to H within 2.45, 2.2 and 2.25, and H to O within 1.3.", "film's_making": "The film is modelled by 8 cubic, periodic and stoichiometric cells of 174 atoms, with no surface and no hydrogen of their own. A learned potential cooled each from a melt, at 10 K/ps from 1,900 to 700 K, at no pressure. r²SCAN relaxed the cells to zero pressure, though a cube keeps a shear stress of about 1 GPa, and aged them: it put a vacancy (neutral, and +2) or a proton at each O, or a hydride beside each metal atom, relaxed, undid that and relaxed again, and kept any form that was over 0.04 eV lower with no O–O or metal–metal bond. A wider search can still find lower ones. A sputtered or ALD film isn't made so, and its structure may differ.", "known_errors": "An initial-state shift can have the wrong sign beside a defect: in our first 450 or so defects, r²SCAN's hole added 0.4 to 1.0 eV at a hydroxyl, and took 0.3 to 1.0 eV from a metal with trapped electrons, 0.2 ± 0.1 from a hydride's metal and 0.1 ± 0.2 from an O beside a vacancy. Beside a charged defect that was alone, with no free carriers, the shifts would be roughly 0.2 eV higher for each positive charge and lower for each negative one, which can be 100% of them, and that isn't added. The few drawn atoms leave the zero of the shifts with a hole unsure by about 0.04 eV, or 8% of a shift of 0.5 eV. In five defects' cells, a cutoff of 600 eV or four k-points moved r²SCAN's shifts by at most 0.01 eV, or 2% of their mean size. Between gases, such shifts were within about 5% of those of PySCF with all electrons, though each metal had only two or three gases. No larger cell was tried, and no second code has repeated a film.", "lab_check": "Against hydroxyls' measured O 1s shifts in eight crystalline hydroxides and oxyhydroxides, r²SCAN's were 14% (0.16 eV) off on average, mostly too small, which passes our bar of 25%. LAK's and HSE06's were 12% off. In amorphous InGaZnO₄, ZnGa₂O₄ and ZnAl₂O₄, seven separations of O 1s from a metal's line, less the same in that metal's own oxide, were 92% (0.23 eV) off in r²SCAN, which misses that bar, though the sources themselves scatter by 0.1 to 0.3 eV. The shifts of metal–metal bonds in GaSe and InSe had the right sign and were 33% too small, but are too few for a test. No shift at a vacancy or a hydride was checked.", "series": "XPS shifts: single H atoms in oxygen vacancies in amorphous Ga–Zn oxide (Ga:Zn = 5:1)", "cell": {"name": "cell 3, site 162", "atoms_with_no_defect": "Ga60 Zn12 O102", "side_Å": 12.83, "film's_density_g/cm³": 5.2}, "charge": "+1", "hydrogen_is": "H on metal", "metals_about_the_vacant_site_in_the_perfect_film": "Ga3", "atoms_within_4_Å_of_the_defect_or_described_below,_by_their_numbers_in_this_cell,_xyz_in_Å": "the vacant site: -0.16 -0.30 0.37; H 173: 0.00 0.00 0.00; Ga 16: 0.93 0.91 1.16; Ga 57: -1.52 -0.35 -0.86; Ga 23: -0.37 -2.03 1.41; O 148: -2.00 -1.41 0.61; O 165: 0.90 -0.66 2.30; O 96: 0.80 -2.30 -0.13; O 161: 1.18 2.08 -0.40; O 77: -0.86 1.02 -2.26; O 126: -2.45 1.16 -0.25; Ga 0: 0.92 1.55 -2.10; Zn 66: 2.21 -1.33 -1.02; O 75: -0.44 2.08 1.92; Ga 2: -2.18 1.67 1.47; O 102: 2.02 0.06 -2.40; O 91: -1.87 -1.26 -2.42; O 113: -2.29 0.41 2.84; O 104: 3.34 -0.65 0.46; O 122: -1.55 -2.23 2.96; O 162: 2.33 1.98 1.78; Ga 52: -3.06 -1.23 2.24; Ga 56: -2.34 2.36 -1.70; O 159: -0.67 -3.98 1.15; Ga 50: 0.62 -3.91 -1.06", "atoms": [{"line": "O 1s of atom 165", "is": "the most changed O within 4 Å", "neighbours_(and_how_many_O_each_metal_has)": "Ga at 1.94 Å (4 O), Ga at 1.97 Å (5 O), Ga at 2.07 Å (5 O)", "from_the_defect_Å": 2.23, "in_the_perfect_film": "Ga at 1.83 Å (4 O), Ga at 1.95 Å (5 O), Zn at 2.07 Å (4 O)", "moved_from_there_Å": 0.6, "initial-state_shift_in_r²SCAN_eV": 0.22, "of_which_the_change_from_the_perfect_film_eV": 0.49, "shift_with_the_hole_eV": {"r²SCAN": -0.15, "LAK": -0.11, "HSE06": -0.15}}, {"line": "Ga 2p of atom 16", "is": "the nearest metal to an H on metal", "neighbours": "O at 1.87, 1.94, 1.95 and 1.97 Å; H at 1.74 Å; nearest metal Ga at 2.94 Å", "from_the_defect_Å": 1.74, "in_the_perfect_film": "O at 1.87, 1.89, 1.95, 1.96 and 2.05 Å; nearest metal Ga at 2.98 Å", "moved_from_there_Å": 0.24, "initial-state_shift_in_r²SCAN_eV": 0.29, "of_which_the_change_from_the_perfect_film_eV": 0.31, "shift_with_the_hole_eV": {"r²SCAN": 0.08, "LAK": 0.11, "HSE06": 0.09}}], "other_atoms_within_4_Å": {"columns": "the atom (and its neighbours), its distance from the defect in Å, its initial-state shift in r²SCAN, and the change in that from the perfect film, in eV", "rows": ["Ga 57 (4 O and 1 H, was 5 O) 1.78 0.07 0.32", "Ga 23 (5 O) 2.03 0.23 0.38", "O 148 (Ga3) 2.16 -0.13 0.36", "O 96 (Ga2Zn) 2.27 -0.19 0.08", "O 161 (Ga3) 2.43 -0.32 0.17", "O 77 (Ga4) 2.62 0.33 0.00", "O 126 (Ga3) 2.73 0.26 0.05", "Ga 0 (4 O) 2.77 -0.17 0.01", "Zn 66 (4 O) 2.78 0.12 0.06", "O 75 (Ga3, was Ga3Zn) 2.86 0.71 -0.02", "Ga 2 (4 O) 3.03 0.14 -0.01", "O 102 (Ga2Zn) 3.14 0.38 0.02", "O 91 (Ga2Zn) 3.31 -0.25 -0.06", "O 113 (Ga3Zn) 3.34 -0.05 0.11", "O 104 (Ga2Zn) 3.43 0.35 -0.12", "O 122 (Ga2Zn2, was Ga2Zn) 3.51 -0.67 -0.04", "O 162 (Ga3) 3.54 -0.34 0.01", "Ga 52 (5 O) 3.57 0.01 0.06", "Ga 56 (5 O) 3.73 -0.32 0.04", "O 159 (Ga3) 3.79 0.13 0.14", "Ga 50 (4 O) 3.95 -0.09 -0.10"]}, "initial-state_shifts_in_r²SCAN_of_the_cell's_101_O": {"mean_change_from_the_perfect_film_of_the_14_within_4_Å_eV": 0.09, "greatest_eV": {"here": 0.89, "at_the_same_sites_in_the_perfect_film": 0.97}, "number_over_+0.8_eV": {"here": 2, "at_the_same_sites_in_the_perfect_film": 2}}, "rough_addition_to_the_shifts_beside_the_defect_if_it_were_alone,_with_no_background_or_free_carriers,_as_a_point_charge_in_the_film's_calculated_static_permittivity_eV": 0.24, "mean_seconds_for_one_hole_on_16_vCPUs,_with_the_last_two_starting_from_r²SCAN's_orbitals": {"the start in PBEsol": 268, "r²SCAN": 349, "LAK": 481, "HSE06": 3438}, "run_times": ["r²SCAN ground state, with core levels and field gradients, in VASP, 2 runs (174 atoms): 373 to 633 s each on 16 vCPUs (AMD EPYC, Intel Xeon).", "single points with a core hole in r²SCAN, then LAK, then HSE06, in VASP, 2 runs (174 atoms): 3,589 to 5,487 s each on 16 vCPUs (AMD EPYC, Intel Xeon).", "LAK ground state, with core levels and field gradients, in VASP (174 atoms): 537 s on 16 vCPUs (AMD EPYC).", "HSE06 ground state, with core levels and field gradients, in VASP (174 atoms): 3,564 s on 16 vCPUs (Intel Xeon)."]}